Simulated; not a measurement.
{"formula": "Ba2Au2In", "space_group": "P4/mbm", "property": "Mössbauer parameters", "of": {"nucleus": "197Au"}, "method": {"name": "r²SCAN", "program": "dft", "known_error": "Those of linear gold(I) were 11 to 38% too small, and those of square-planar gold(III) up to 1.9 mm/s off, most of all where the measured one is near zero."}, "notes": ["Spin–orbit coupling is left out, which can move the gradients at and beside Au and In. In our tests it moved some heavy elements' by next to nothing, and Bi's in Bi₂Se₃ by over half.", "The line was fitted to shifts from −1.47 to +2.45 mm/s, so one outside that range may be further off."], "caution": "The crystal's structure or ground state is in some doubt; see the notes after the results.", "structure": {"cell": {"a": 8.501, "c": 4.363}, "sites": [["Ba", "4g", 0.1788, 0.6788, 0], ["Au", "4h", 0.3785, 0.8785, 0.5], ["In", "2b", 0, 0, 0.5]], "relaxed_in": "r²SCAN", "starting_structure": "a calculated one from the Alexandria database"}, "values": {"sites": {"Au": {"isomer_shift_mm_per_s": null, "quadrupole_splitting_mm_per_s": 2.87, "Vzz_1e21_V_per_m2": 26.4, "asymmetry": 0.39, "Vzz_axis": "along c"}}}, "ground_state": {"method": "r²SCAN", "program": "dft", "energy_above_hull_meV_per_atom": 46, "magnetic_order": "none"}, "notes_on_the_results": {"notes": ["The parameters are for atoms at rest. Velocities are for the γ ray of 77.3 keV. The splitting has the sign of eQVzz, for the ground level's tabulated quadrupole moment Q of +547 mb (Stone, IAEA, INDC(NDS)-0833, 2021).", "At Au the isomer shift comes out as +6.93 mm/s.", "By Löwdin's projections in the DFT code, Au's d orbitals hold 9.71 electrons, and dxy + dx²−y² − (dxz + dyz)/2 − dz² is +0.01, with z along the axis of Vzz. These counts move charge from anions to cations, so they compare only between sites with like neighbours, and to about 0.03 electron. A positive imbalance makes Vzz more positive, but uneven p orbitals, which aren't counted, often outweigh it.", "The isomer shift is against a source in Pt, from the density at the nucleus by a straight line that is fitted to the measured shifts of 12 sites. It misses those by nearly a fifth of their range, so the shift isn't given as a value.", "The remaining notes are on the crystal's structure and ground state.", "Another structure of this formula, one from Alexandria in space group C2/c, lies 18 meV per atom below the crystal."]}, "run_times": {"this_property": ["r²SCAN single point with electric field gradients (10 atoms, 1,274 k-points): 1.9 min on 4 vCPUs (Intel Xeon).", "r²SCAN single point with electric field gradients on a coarser k-mesh as a check (10 atoms, 576 k-points): 53 s on 4 vCPUs (Intel Xeon).", "r²SCAN single point (10 atoms, 256 k-points): 42 s on 4 vCPUs (Intel Xeon).", "Together these used 14 vCPU-minutes."]}}